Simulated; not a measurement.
{"formula": "C20H14N2O2", "space_group": "P2_1/c", "property": "band gap", "method": {"name": "HSE06, without phonons or spin–orbit coupling, but for the values that name the coupling", "program": "dft", "known_error": ""}, "notes": ["Coordinates of k are in the reciprocal axes of the conventional cell."], "structure": {"cell": {"a": 10.744, "b": 4.233, "c": 16.043, "beta": 95.71}, "sites": [["C", "4e", 0.0516, 0.0586, 0.0217], ["C", "4e", 0.144, 0.2541, 0.4841], ["C", "4e", 0.1891, 0.5545, 0.782], ["C", "4e", 0.2112, 0.4939, 0.8695], ["C", "4e", 0.2506, 0.1427, 0.5351], ["C", "4e", 0.2703, 0.7591, 0.2428], ["C", "4e", 0.3191, 0.6244, 0.9156], ["C", "4e", 0.3362, 0.5463, 0.0016], ["C", "4e", 0.3758, 0.6277, 0.2894], ["C", "4e", 0.4009, 0.6845, 0.3739], ["H", "4e", 0.067, 0.0179, 0.0887], ["H", "4e", 0.0476, 0.2112, 0.278], ["H", "4e", 0.262, 0.2105, 0.6007], ["H", "4e", 0.2515, 0.7147, 0.1762], ["H", "4e", 0.4175, 0.6348, 0.0401], ["H", "4e", 0.4381, 0.0213, 0.7574], ["H", "4e", 0.4829, 0.5839, 0.409], ["O", "4e", 0.0877, 0.075, 0.239], ["N", "4e", 0.1266, 0.1877, 0.4029]], "relaxed_in": "r²SCAN+rVV10", "starting_structure": "a measured one from the Crystallography Open Database"}, "values": {"band_gap_eV": 2.23, "gap_type": "indirect", "valence_top_at": "zone-boundary point k = (0.5, 0.5, 0)", "conduction_bottom_at": "zone-boundary point k = (0.5, 0, 0)", "least_direct_gap_eV": 2.55, "least_direct_gap_at": "zone-boundary point k = (0.5, 0.5, −0.5)", "band_gap_with_spin_orbit_eV": 2.23}, "ground_state": {"method": "r²SCAN+rVV10", "program": "dft", "energy_above_hull_meV_per_atom": 203, "band_gap_eV": 1.63, "magnetic_order": "none"}, "notes_on_the_results": {"notes": ["Spin–orbit coupling doesn't change the gap in r²SCAN on this structure, and so is taken not to change HSE06's.", "The remaining notes are on the crystal's structure and ground state.", "Its volume ends 6% smaller and its cell's b ends 9% shorter than in the measured structure from which it began. The calculation leaves out thermal and zero-point expansion."]}, "run_times": {"this_property": ["HSE06 single point with band energies (76 atoms, 18 k-points, bands at 7 k-points): 42 s on 32 vCPUs (Intel Xeon).", "r²SCAN single point, 2 runs (76 atoms): 6 s (16 k-points) and 26 s (60 k-points) on 16 vCPUs.", "r²SCAN single point with band energies, 3 runs (76 atoms, 16 k-points): from 13 s (bands at 43 k-points) to 34 s (bands at 37 k-points) on 16 vCPUs, summing to 67 s.", "r²SCAN+SOC single point with band energies (76 atoms, 16 k-points, with a search for the band edges over many further k-points): 32 s on 16 vCPUs (AMD EPYC).", "Together these used 57 vCPU-minutes.", "Of these, the runs added for a study of the band edges with spin–orbit coupling (methods run: r²SCAN, r²SCAN+SOC) used 35 vCPU-minutes.", "A calculation may also rest on runs that weren't added for it."]}}